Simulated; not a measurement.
{"formula": "Cu2NiTi3(PO4)6", "space_group": "P1", "property": "orbital make-up of the electronic states", "method": {"name": "r²SCAN+U (U = 3 eV on Cu, 2.4 eV on Ni and 1.4 eV on Ti), with Löwdin's projections of the states", "program": "our DFT code", "known_error": "In our tests on eleven compounds of Cr to Ni, VASP's U, which acts on other orbitals than our DFT code's, gave the d states 1 to 9 points more of the valence edge, in one made the lowest empty state another band's, and moved the d states' centre up by up to 0.4 eV and the anion's p down by up to 0.6 in the five where those were compared, while another choice of orbitals often changes a share by 10 to 60% of itself."}, "notes": ["Our DFT code projects the states on free atoms' orbitals, made orthogonal by Löwdin's method, and our own script averages over energy, so counts and shares are approximate.", "A shell's centre is the mean energy of the middle 80% of its filled states, over all its element's atoms, and its marks are the means around their 10% and 90% points. Its count includes its share of the bonds, so a formally empty shell has one too.", "What a shell has below the lowest energy that is counted, as in the 2s bands of N, O and F, is left out, so its count can be short.", "Energies are from the valence-band top, and states are counted down to −12 eV. A shell may have gaps between its marks, so its centre is a mean and needn't be a level. Weight in a distant band can pull a mark far out, and the centre too.", "The U lowers the filled states of the shell that it acts on and raises the empty ones, so these figures depend on its size.", "The shares of the highest filled and the lowest empty state are means over any states that are degenerate with them. Those within 0.3 eV can differ, since a flatter band nearby can outweigh that state.", "The rest of the states lies in shells that aren't named, such as most elements' outer s, or in no orbital, as between the atoms. Most metals' empty p shells aren't projected on, so their neighbours' counts and shares take in part of that weight.", "The remaining notes are on the crystal's structure and ground state.", "In our tests on ten oxides and oxychlorides of divalent Cu, the gap in r²SCAN with a U missed measured ones by 0.4 eV on average, and was from 1.0 too narrow to 0.4 too wide.", "r²SCAN+U can choose the wrong magnetic order, or give one to a crystal that really has none.", "Where Cu is beyond divalent, the gap and the moments can be false: r²SCAN with a U gave both to LaCuO₃, whose films are paramagnetic metals (Wang et al., arXiv:2504.07369, 2025).", "With a U, an order of the d orbitals can distort a crystal far more than it really does."], "caution": "The crystal's structure or ground state is in some doubt; see the notes after the results.", "structure": {"cell": {"a": 8.256, "b": 8.515, "c": 8.519, "alpha": 60.48, "beta": 61.14, "gamma": 61.11}, "sites": [["Cu", "1a", 0, 0, 0], ["Cu", "1a", 0.5003, 0.4953, 0.5093], ["Ni", "1a", 0.861, 0.8615, 0.8643], ["Ti", "1a", 0.1389, 0.1511, 0.1454], ["Ti", "1a", 0.3564, 0.3604, 0.3568], ["Ti", "1a", 0.6418, 0.653, 0.6494], ["P", "1a", 0.0547, 0.4714, 0.7527], ["P", "1a", 0.2502, 0.9609, 0.5476], ["P", "1a", 0.4478, 0.7615, 0.0416], ["P", "1a", 0.5521, 0.253, 0.9643], ["P", "1a", 0.7533, 0.0508, 0.462], ["P", "1a", 0.9446, 0.5412, 0.2587], ["O", "1a", 0.0322, 0.6221, 0.8084], ["O", "1a", 0.0589, 0.2755, 0.9129], ["O", "1a", 0.0944, 0.9574, 0.7396], ["O", "1a", 0.1033, 0.4733, 0.3444], ["O", "1a", 0.1849, 0.0092, 0.383], ["O", "1a", 0.2474, 0.927, 0.0457], ["O", "1a", 0.2566, 0.4396, 0.5895], ["O", "1a", 0.3344, 0.1154, 0.4882], ["O", "1a", 0.3855, 0.1877, 0.0101], ["O", "1a", 0.4106, 0.7632, 0.5617], ["O", "1a", 0.413, 0.6018, 0.2366], ["O", "1a", 0.4938, 0.6965, 0.8795], ["O", "1a", 0.495, 0.3315, 0.118], ["O", "1a", 0.5647, 0.4137, 0.7697], ["O", "1a", 0.5939, 0.2511, 0.4284], ["O", "1a", 0.6051, 0.8197, 0.0132], ["O", "1a", 0.684, 0.8891, 0.507], ["O", "1a", 0.7439, 0.5536, 0.4215], ["O", "1a", 0.7466, 0.0927, 0.9628], ["O", "1a", 0.8132, 0.0192, 0.616], ["O", "1a", 0.8876, 0.522, 0.6833], ["O", "1a", 0.9132, 0.0602, 0.2631], ["O", "1a", 0.9464, 0.7321, 0.1047], ["O", "1a", 0.986, 0.3838, 0.1917]], "relaxed_in": "r²SCAN+U (U = 3 eV on Cu, 2.4 eV on Ni and 1.4 eV on Ti)", "starting_structure": "a calculated one from the Materials Project"}, "values": {"filled_shells": {"Cu 3d": {"electrons_per_atom": 9.1, "centre_eV": -4.07, "lower_mark_eV": -6.1, "upper_mark_eV": -2.2}, "Ni 3d": {"electrons_per_atom": 8.2, "centre_eV": -1.64, "lower_mark_eV": -4.7, "upper_mark_eV": -0.1}, "Ti 3d": {"electrons_per_atom": 1.9, "centre_eV": -4.45, "lower_mark_eV": -7.7, "upper_mark_eV": -1.6}, "P 3p": {"electrons_per_atom": 1.0, "centre_eV": -5.59, "lower_mark_eV": -7.0, "upper_mark_eV": -2.5}, "O 2p": {"electrons_per_atom": 5.0, "centre_eV": -3.39, "lower_mark_eV": -7.1, "upper_mark_eV": -0.8}}, "shares_within_0.3_eV_of_the_valence_band_top_percent": {"O 2p": 56, "Ni 3d": 38, "P 3p": 1, "Ti 3d": 1, "Cu 3d": 1, "the rest": 3}, "shares_within_0.3_eV_of_the_conduction_band_bottom_percent": {"Cu 3d": 74, "O 2p": 19, "Ti 3d": 1, "P 3p": 1, "the rest": 5}, "shares_of_the_highest_filled_state_percent": {"Ni 3d": 49, "O 2p": 47, "P 3p": 1, "Ti 3d": 1, "the rest": 1}, "shares_of_the_lowest_empty_state_percent": {"Cu 3d": 73, "O 2p": 19, "Ti 3d": 2, "P 3p": 1, "the rest": 6}}, "ground_state": {"method": "r²SCAN+U", "program": "our DFT code", "energy_above_hull_meV_per_atom": 41, "magnetic_order": "antiferromagnetic"}, "notes_on_the_results": {"notes": ["The remaining notes are on the crystal's structure and ground state.", "The crystal's relaxation began in space group R3 with 36 atoms in the primitive cell, and didn't keep that symmetry.", "The electrons with a U may settle in several states, and this is the lowest that a search found in this cell."]}, "run_times": {"this_property": ["Our DFT code, r²SCAN+U single point with density of states (72 atoms, 48 k-points, 256-point k-mesh for the density of states, spin-polarised): 27 min on 16 vCPUs (AMD EPYC)."]}}